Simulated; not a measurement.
{"formula": "Na4CuPu3S8", "space_group": "R-3m", "property": "band gap", "method": {"name": "HSE06, without phonons or spin–orbit coupling", "program": "The DFT code, with its own PAW data", "known_error": "We have no test on such magnets, and in our tests on four magnetic dioxides of actinides HSE06 missed the measured gap by 0.3 eV on average."}, "notes": ["HSE06 with spin–orbit coupling isn't set up here for magnets.", "Spin–orbit coupling, which is left out, splits a partly filled f shell, and may change this gap markedly.", "The remaining notes are on the crystal's structure and ground state.", "A partly filled 5f shell has several states in r²SCAN, and a calculation can end in one that is up to 0.1 eV per atom above the lowest, with another gap and another ranking of the magnetic orders.", "r²SCAN puts the filled 5f levels of plutonium too high and the empty ones too low, which can close a gap, and then makes its magnetic order unreliable.", "r²SCAN can give a metal moments that are too large, or that the real one lacks, and can choose the wrong order."], "caution": "The crystal's structure or ground state is in some doubt; see the notes after the results.", "values": {"band_gap_eV": 0.41, "gap_type": null, "least_direct_gap_eV": null, "band_gap_with_spin_orbit_eV": null}, "structure": {"cell": {"a": 7.902, "c": 19.728}, "sites": [["Na", "3a", 0, 0, 0], ["Na", "9e", 0.5, 0, 0], ["Cu", "3b", 0, 0, 0.5], ["Pu", "9d", 0.5, 0, 0.5], ["S", "6c", 0, 0, 0.2456], ["S", "18h", 0.1629, 0.8371, 0.5736]], "relaxed_in": "r²SCAN", "starting_structure": "a calculated one from the Alexandria database"}, "ground_state": {"method": "r²SCAN", "program": "dft", "energy_above_hull_meV_per_atom": 72, "band_gap_eV": 0.0, "band_gap_with_spin_orbit_eV": 0.0, "magnetic_order": "ferromagnetic", "kind_of_order_is_decided_in_this_method": false}, "notes_on_the_results": {"notes": ["By itself the majority spin has a gap of 0.41 eV, and the minority spin one of 3.27.", "The band edges were sought over the whole zone, but the least direct gap wasn't.", "HSE06's state is the lowest that the DFT code found in a search among other orbitals, spin states and valences, in the ground state's cell and magnetic order.", "It lies 13 meV per atom below the state that HSE06 reaches without a search, which has no gap.", "Atoms of Pu whose moments are alike in size in r²SCAN, at about 4.37 μB, have from 4.30 to 4.77 μB in it.", "Its electrons have less symmetry than the structure, which wasn't relaxed in that state.", "A distortion would probably widen the gap.", "The search can miss a lower state, and doesn't try orders of the charges or orbitals that need a larger cell.", "The gap is from a k-mesh of 50 points, and changes by under 1% on one of 182.", "The remaining notes are on the crystal's structure and ground state.", "The ground state's moments on plutonium are the spins alone, without the orbital moments that spin–orbit coupling brings. The real moments on plutonium, and their order, may be quite different, or they may vanish.", "The magnetic order is undecided, since the lowest states are too close to rank with confidence."]}, "run_times": {"this_property": ["HSE06 single point (16 atoms, 50 k-points, spin-polarised): 3.0 min on 16 vCPUs (Intel Xeon).", "HSE06 search for a lower state of the electrons (16 atoms, 50 k-points, spin-polarised): 50 min on 16 vCPUs (Intel Xeon).", "HSE06 single point with a search for the band edges (16 atoms, 50 k-points, spin-polarised): 86 s on 16 vCPUs (Intel Xeon).", "HSE06 single point with a search for the band edges, on a denser k-mesh (16 atoms, 182 k-points, spin-polarised): 4.4 min on 16 vCPUs (Intel Xeon).", "Together these used 16 vCPU-hours."]}}